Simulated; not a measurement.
{"formula": "BaLaRh2N2", "space_group": "P-4m2", "property": "plasma frequency and Fermi velocity", "method": {"name": "r²SCAN", "program": "The DFT code and BoltzTraP2 26.3.1", "known_error": "In our tests on 28 metals, its plasma frequencies missed the measured ones by 13% in the median and were mostly too high, most of all in the magnets Fe and FeSn, at 1.7 and 2.6 times the measured."}, "notes": ["BoltzTraP2 interpolated the bands from 405 irreducible k-points. The sums over the Fermi surface are at 300 K, without spin–orbit coupling. The plasma frequency is Drude's, unscreened. All electrons are taken to have one mean free path λ, which isn't calculated. Correlations that make electrons heavier are left out."], "structure": {"cell": {"a": 3.822, "c": 7.938}, "sites": [["Ba", "1a", 0, 0, 0], ["La", "1d", 0, 0, 0.5], ["Rh", "2f", 0.5, 0.5, 0.277], ["N", "2g", 0, 0.5, 0.2744]], "relaxed_in": "r²SCAN", "starting_structure": "a calculated one from the Open Quantum Materials Database"}, "values": {"plasma_frequency_eV": 4.54, "rms_fermi_velocity_1e5_m_per_s": 6.77, "resistivity_times_mean_free_path_1e-16_ohm_m2": 16.4, "lowest_plasma_frequency_eV": 1.29, "highest_plasma_frequency_eV": 5.49, "resistivity_times_mean_free_path_along_best_axis_1e-16_ohm_m2": 11.3, "resistivity_times_mean_free_path_along_worst_axis_1e-16_ohm_m2": 165}, "ground_state": {"method": "r²SCAN", "program": "dft", "energy_above_hull_meV_per_atom": 0, "magnetic_order": "none"}, "notes_on_the_results": {"notes": ["The plasma frequency is 5.49 eV in the ab plane and 1.29 along c, with a root mean square of 4.54. On their own k-mesh, these sums have 0.33 states per eV and atom at the Fermi level.", "The resistivity times λ is 11.3 × 10⁻¹⁶ Ω m² in the ab plane and 165 along c, with a harmonic mean of 16.4."]}, "run_times": {"this_property": ["r²SCAN single point with band energies, 2 runs (6 atoms, 384 k-points): 15 s (bands at 72 k-points) and 22 s (bands at 175 k-points) on 4 vCPUs (AMD EPYC).", "r²SCAN single point with band energies, 3 runs (6 atoms, 384 k-points): from 11 s to 11 s (both of those: bands at 320 k-points) on 16 vCPUs (AMD EPYC), summing to 33 s.", "BoltzTraP2, band interpolation and Boltzmann transport, 3 runs (6 atoms, 5 bands): from 9 s (72 irreducible k-points) to 9 s (405 irreducible k-points) on 4 vCPUs (AMD EPYC), summing to 27 s.", "Together these used 13 vCPU-minutes."]}}